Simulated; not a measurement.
{"formula": "C2H2N4O12", "space_group": "P2_1/c", "property": "relaxed structure and formation energy", "method": {"name": "r²SCAN+rVV10", "program": "dft", "known_error": "On molecular and organic crystals with hydrogen in our tests, none with a Hubbard U, it put 14 formation energies 0.1 eV per atom below their measured enthalpies, and made volumes 5% too small, on average. Its competing phases and elements may have used any of our builds. Put on one zero, their energies agreed within 0.13 meV per atom in nine of ten, but about one magnetic run in fifty ended in another state."}, "notes": ["The hull is built from a list of measured and predicted phases of these elements, in the same method. Most of those were relaxed by a learned potential and then loosely by DFT, which in a few left the potential's cell as it was.", "The cohesive energy is relative to free atoms, and not to free molecules.", "An organic compound can lie far above the hull and still keep, since its bonds change only over high barriers.", "The groups are judged by their atoms' distances, and leave out bonds to metals.", "A label such as N1 counts that element's sites, in the structure's order.", "The formation energy is relative to graphite, H₂ molecules, N₂ molecules and O₂ molecules.", "Our list of phases has no other structure of this formula, so none was compared.", "In a crystal of molecules, the gap in r²SCAN+rVV10 was typically 35 to 45% narrower than by G₀W₀ in our tests."], "structure": {"cell": {"a": 7.492, "b": 7.23, "c": 8.07, "beta": 97.43}, "sites": [["C", "4e", 0.0949, 0.0273, 0.0402], ["H", "4e", 0.1925, 0.0196, 0.9511], ["N", "4e", 0.2013, 0.1543, 0.5436], ["N", "4e", 0.326, 0.6192, 0.7306], ["O", "4e", 0.0834, 0.2081, 0.1043], ["O", "4e", 0.1325, 0.5957, 0.674], ["O", "4e", 0.1902, 0.0101, 0.6136], ["O", "4e", 0.288, 0.199, 0.4358], ["O", "4e", 0.3503, 0.7197, 0.848], ["O", "4e", 0.4274, 0.5358, 0.6558]], "relaxed_in": "r²SCAN+rVV10", "before_relaxation": {"source": "a measured one from the Crystallography Open Database", "space_group": "P2_1/c", "cell": {"a": 7.549, "b": 7.299, "c": 8.376, "beta": 97.94}, "sites": [["C", "4e", 0.0945, 0.0257, 0.038], ["H", "4e", 0.1735, 0.0168, 0.9632], ["N", "4e", 0.2018, 0.1607, 0.5436], ["N", "4e", 0.3209, 0.6196, 0.7243], ["O", "4e", 0.0859, 0.2052, 0.1021], ["O", "4e", 0.1319, 0.5969, 0.6684], ["O", "4e", 0.194, 0.0188, 0.613], ["O", "4e", 0.2838, 0.2043, 0.438], ["O", "4e", 0.3451, 0.7191, 0.8379], ["O", "4e", 0.4224, 0.5371, 0.654]]}}, "values": {"formation_energy_eV_per_atom": -0.332, "energy_above_hull_meV_per_atom": 375, "cohesive_energy_eV_per_atom": 4.01, "band_gap_eV": 4.47, "gap_is_direct": true, "least_direct_gap_eV": 4.47, "density_g_per_cm3": 2.1, "volume_Å3_per_atom": 10.84, "magnetic_order": "none", "covalent_groups_of_non_metals_per_formula_unit": {"C2H2N4O12": 1}, "dimensions_of_bonding": 0, "is_polar": false, "nearest_neighbours_Å": {"C–H": 1.09, "N–O": 1.19, "C–O": 1.4}, "neighbours": {"C": "1 H at 1.09 Å, 2 O at 1.40 and 1.41 Å and 1 C at 1.54 Å", "H": "1 C at 1.09 Å", "N1 and N2": "3 O (2 at 1.19 to 1.20 and 1 at 1.46 to 1.47 Å, the nearest two 131 to 132° apart)", "O1 and O2": "1 C at 1.40 to 1.41 Å and 1 N at 1.46 to 1.47 Å (C–O–N 114 to 116°)", "O3, O4, O5 and O6": "1 N at 1.19 to 1.20 Å"}, "lowest_mixture_of_other_formulas": [{"formula": "N2O4", "space_group": "Im-3", "share_of_atoms": 0.4, "formation_energy_eV_per_atom": -0.233, "structure_is_from": "the Materials Project"}, {"formula": "CO2", "space_group": "Pa-3", "share_of_atoms": 0.3, "formation_energy_eV_per_atom": -1.384, "structure_is_from": "the Materials Project"}, {"formula": "(H3O)NO3", "space_group": "Pna2_1", "share_of_atoms": 0.267, "formation_energy_eV_per_atom": -0.743, "structure_is_from": "the Materials Project"}, {"formula": "N2", "space_group": "P4_2/mnm", "share_of_atoms": 0.033, "formation_energy_eV_per_atom": -0.047, "structure_is_from": "the Materials Project"}], "energy_above_that_mixture_meV_per_atom": 375}, "measured": ["Measured at 173 K: a = 7.549 Å, b = 7.299 Å, c = 8.376 Å and β = 97.94° (Fischer et al., Chemical communications (Cambridge, England), 2016; COD 7118284). The relaxed volume is 5.2% smaller. In the measured cell, the relaxed fractional coordinates put every atom but H within 0.09 Å of its measured place, and every H within 0.19 Å. A measured place of H is often rough, above all where it was found with X-rays, which hardly see H and put it too near the atom that it is bonded to.", "Measured: volume 11.43 Å³/atom (173 K, diffraction)."], "notes_on_the_results": {"notes": ["DFT reaches this structure both by itself and after a learned potential has taken the relaxation's first steps. No distortion of lower symmetry was looked for, except any that an order of spins or orbitals brings, so the crystal may be unstable against one.", "Its volume ends 5% smaller than in the measured structure from which it began. The calculation leaves out thermal and zero-point expansion.", "The strongest bonds, judged by their lengths, form separate C₂H₂N₄O₁₂ groups, and the shortest contact between those is H–O at 2.65 Å. Between atoms other than H it is O–O at 2.83 Å.", "The relaxed crystal is itself among the listed phases, and the Materials Project or the COD lists a sample in its space group.", "No moments survive from a start with parallel spins.", "The band gap is direct, at the zone-boundary point k = (0.5, 0, 0). Here k is in the reciprocal axes of the conventional cell."]}, "run_times": {"relaxation_and_ground_state": ["The learned potential PET-MAD, first guess at the structure, which DFT may not use (40 atoms): 25 s on 4 vCPUs (AMD EPYC).", "r²SCAN+rVV10 single point, 2 runs (40 atoms, 24 k-points, spin-polarised): 10 to 15 s each on 16 vCPUs.", "r²SCAN+rVV10 relaxation, 5 runs (40 atoms): from 9 s (24 k-points, 2 steps) to 29 s (24 k-points, 14 steps) on 16 vCPUs (AMD EPYC), summing to 77 s.", "r²SCAN+rVV10 single point with band energies, 3 runs (40 atoms, 24 k-points): from 10 s (bands at 16 k-points) to 20 s (bands at 74 k-points) on 16 vCPUs (AMD EPYC), summing to 40 s.", "Together these used 40 vCPU-minutes."]}}